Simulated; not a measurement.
{"formula": "Ag8SiS6", "space_group": "Pna2_1", "property": "the gap in a hybrid made for molecules, with unscreened exchange at long range", "method": {"name": "a long-range corrected hybrid, starting from the crystal as relaxed in r²SCAN", "program": "dft", "settings": {"hybrid": "CAM-B3LYP"}, "run_in": "CAM-B3LYP", "as_run": ["The DFT code calculated the crystal as relaxed in r²SCAN, with no atom moved, in CAM-B3LYP, which has 19% exact exchange at short range and 65% at long range, with parameters fitted to molecules."], "in_general": "CAM-B3LYP (Yanai et al., 2004) and LC-ωPBE (Vydrov and Scuseria, 2006) lack a crystal's screening. Spin–orbit coupling and zero-point motion are left out. Allowing for those, in our tests CAM-B3LYP's gaps were 1 to 3 eV too wide in semiconductors and main-group oxides, and LC-ωPBE's 4 to 5, reaching 5 and 7 with partly filled d shells. CAM-B3LYP was within about 1 eV in alkali halides and alkaline-earth fluorides. The DFT code gives the levels and the moments. Our own scripts find the band edges, taking levels between the k-mesh's points from a like hybrid of shorter range."}, "notes": ["The DFT code calculated the crystal as relaxed in r²SCAN, with no atom moved, in CAM-B3LYP, which has 19% exact exchange at short range and 65% at long range, with parameters fitted to molecules."], "structure": {"cell": {"a": 15.084, "b": 7.463, "c": 10.571}, "sites": [["Ag", "4a", 0.0125, 0.0155, 0], ["Ag", "4a", 0.0611, 0.2333, 0.2249], ["Ag", "4a", 0.0684, 0.5717, 0.9063], ["Ag", "4a", 0.0888, 0.607, 0.5813], ["Ag", "4a", 0.1325, 0.2682, 0.7569], ["Ag", "4a", 0.2243, 1.0028, 0.9708], ["Ag", "4a", 0.2308, 0.8765, 0.5767], ["Ag", "4a", 0.2404, 0.6299, 0.7915], ["Si", "4a", 0.1233, 0.732, 0.2378], ["S", "4a", 0.0075, 0.7275, 0.1214], ["S", "4a", 0.1137, 0.8259, 0.7559], ["S", "4a", 0.1214, 0.502, 0.3589], ["S", "4a", 0.1204, 0.269, -0.0058], ["S", "4a", 0.1275, 0.9642, 0.3579], ["S", "4a", 0.236, 0.728, 0.1166]], "relaxed_in": "r²SCAN", "starting_structure": "a measured one from the Crystallography Open Database"}, "values": {"band_gap_by_CAM-B3LYP_in_eV": 4.4}, "notes_on_the_results": {"notes": ["Band gap (CAM-B3LYP): 4.40 eV, direct, at Γ. r²SCAN's own gap is 1.08 eV, and direct."]}, "run_times": {"this_calculation": ["CAM-B3LYP single point (60 atoms, 4 k-points): 7.2 min on 32 vCPUs (AMD EPYC).", "The DFT code, double-range-separated hybrid single point with band energies (60 atoms, 4 k-points, bands at 1 k-point): 5.3 min on 32 vCPUs (AMD EPYC).", "Together these used 6.6 vCPU-hours."]}}